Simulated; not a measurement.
{"formula": "Nb2Co2Pt", "space_group": "P4/mbm", "property": "altermagnetism and spin splitting", "method": {"name": "r²SCAN", "program": "The DFT code and BoltzTraP2 26.3.1", "known_error": "Its classing of a given order agreed with a second analysis for all 137 antiferromagnets in our tests, and r²SCAN overstated the largest splitting by 40% in the one metal that we set against photoemission (Yang et al., arXiv:2405.12575)."}, "notes": ["The remaining notes are on the crystal's structure and ground state.", "r²SCAN puts the magnetic metals Cr, Fe and Co too low in energy beside many of their compounds, so one that has been made can seem unstable, most of all where that element is among its competing phases.", "r²SCAN can give a metal moments that are too large, or that the real one lacks, and can choose the wrong order."], "caution": "Some of these results are doubtful; see the notes after them.", "values": {"is_altermagnet": true, "largest_spin_moment_within_a_sphere_μB": 0.69, "wave_type": "d", "mean_splitting_in_the_top_1_eV_of_filled_states_eV": 0.062, "mean_splitting_in_the_bottom_1_eV_of_empty_states_eV": 0.064, "largest_splitting_in_those_filled_states_eV": 0.534, "largest_spin_polarisation_of_a_current_percent": 38, "is_clearly_below_other_sorts_of_order": false, "best_other_order_less_best_altermagnet_meV_per_magnetic_atom": 3.1}, "structure": {"cell": {"a": 6.866, "c": 3}, "sites": [["Nb", "4g", 0.1726, 0.6726, 0], ["Co", "4h", 0.3713, 0.8713, 0.5], ["Pt", "2b", 0, 0, 0.5]], "relaxed_in": "r²SCAN", "starting_structure": "a calculated one from the Open Quantum Materials Database"}, "ground_state": {"method": "r²SCAN", "program": "dft", "energy_above_hull_meV_per_atom": 21, "magnetic_order": "antiferromagnetic"}, "notes_on_the_results": {"notes": ["Those differ slightly, which adds to the error of any difference between the runs, and can by itself fail a check.", "In the calculated order, spins are parallel out to 3.00 Å, and opposed in all of the Co–Co pairs at 3.82 Å and in none at 3.91 Å. The real crystal's pattern can be another.", "It is an altermagnet, of d-wave type. No translation or inversion takes one spin's atoms to the other's, but a fourfold rotation does. So the two spins' bands are split, with a sign that changes across two surfaces through Γ. Of the orders that were searched, the best that isn't an altermagnet lies 5.3 meV per Co higher. That compares the best order of each sort on the structure and k-points of the search's rougher runs, and so leaves out what each gains by relaxing. An order that alternates from cell to cell is no altermagnet. For each of the 5 distinct ways to double the cell, the one that is most like this order was also run, with no atom moved from this order's own relaxed structure. The lowest of those, which alternates across the (100) planes, lies 4 meV per Co higher. Of the others, 2 couldn't be compared, since they turned into an altermagnet as the electrons converged. One more start in a doubled cell had only some of the spins alternate. Its cell and atoms were relaxed, after which its last run ends ferrimagnetic, and lies within 4 meV per Co of the altermagnet, which is too close to rank. The energy that is given for the best other order counts the lowest of the doubled cells too.", "The splittings leave out spin–orbit coupling, and are between each band and the same band of the other spin at its k-point. A mean splitting is over a mesh of 1,009 k-points that is skewed to keep off the planes where symmetry allows no splitting. The largest splitting found in the top 1 eV of the filled states is 0.53 eV, between −0.16 and +0.38 eV from the Fermi level, at a point near k = (0.2, 0.15, 0.35). Bands are paired in order of energy, which understates a splitting where they cross. By BoltzTraP2, at 300 K and with one relaxation time for both spins, a current is polarised by up to 38%, one way along [1 1 0] and the other way along [1 −1 0]. Here k is in the reciprocal axes of the conventional cell."]}, "run_times": {"this_property": ["r²SCAN single point with band energies (10 atoms, 600 k-points, bands at 504 k-points, spin-polarised): 49 s on 16 vCPUs (AMD EPYC).", "BoltzTraP2, band interpolation and Boltzmann transport for one spin (10 atoms, 9 bands, 246 irreducible k-points): 2 s on 16 vCPUs (Intel Xeon).", "r²SCAN single point (10 atoms, 320 k-points, spin-polarised): 45 s on 4 vCPUs (AMD EPYC).", "r²SCAN single point, 5 runs (20 atoms, 160 k-points, spin-polarised): 39 to 99 s each on 16 vCPUs (AMD EPYC), summing to 5.1 min.", "r²SCAN relaxation (20 atoms, 128 k-points, spin-polarised, 4 steps): 3.3 min on 16 vCPUs (Intel Xeon).", "r²SCAN single point (20 atoms, 160 k-points, spin-polarised): 34 min on 4 vCPUs (Intel Xeon).", "Together these used 4.8 vCPU-hours."]}}